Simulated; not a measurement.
{"material": "amorphous Hf₈₆La₁₄ oxide", "nominal_atomic_percent": {"Hf": 29.35, "La": 4.78, "O": 65.87}, "how_its_cells_were_made": "The learned potential PET-MAD-S 1.6 cooled 6 melts of about 99 atoms (starting temperature 4300 to 4500 K) at 95 to 98 K/ps, with its pressure corrected to DFT's, to 45% of their starting temperature, and then to 300 K in a few ps. VASP, in r²SCAN+rVV10 without spin, then relaxed each glass's atoms and volume at 0 K. Springs kept the hot anions from pairing. So fast a quench leaves more disorder than a real glass has, and the composition may really crystallise or unmix.", "cells": 6, "density": {"method": "The volume that VASP's r²SCAN+rVV10 gave after the learned potential's quench.", "known_error": "It was 4% from the measured density (root mean square) in 45 oxide glasses and dense films.", "g_per_cm3": 8.98}, "thermal_conductivity": {"method": "Calculated by the harmonic theory of Allen and Feldman, in r²SCAN+rVV10 without spin, by our plane-wave PAW DFT code. That relaxed each cell's atoms again at its volume, to 0.003 eV/Å, and found its force constants by perturbation theory, at 500 eV and Γ. They were interpolated to 4×4×4 wavevectors, with the long-ranged forces of the Born charges. A mode's diffusivity sums its couplings to the others by the heat flux, and we gave that sum's delta function a Gaussian's standard deviation of 1.1 to 1.2 meV, which is four spacings of the lower half of the modes. The modes have Bose–Einstein statistics, and the structure is frozen at every temperature. Anharmonicity, the long free paths of sound waves, any electrons' heat and a film's interfaces are left out.", "known_error": "It usually reads low, and it failed its check on films. For about 55 bulk oxide glasses at room temperature, it gave a median 0.8 of the measured value, and 0.65 to 1.1 for eight in ten. About a quarter of those were measured as diffusivities, which we multiplied by our own heat capacities. For 19 oxide and nitride films the median was 0.8 too, but that range was 0.5 to 1.6, and it predicted the changes between one laboratory's films no better than assuming none. In–Zn and In–Ga–Zn oxides read 0.45 to 0.75, and no oxide of Hf or Zr could be checked. Other temperatures are nearly unchecked, and the cold values can be much lower still, as Si₃N₄'s was at 100 K.", "numerical_tests": "In tests on three to fourteen oxide cells each, other k-points, a higher cutoff or HSE06 moved the value at 300 K by under 2%. Twice the atoms moved Al₂O₃'s by 2%, and SiO₂'s by −1 ± 8%. VASP's force constants, with our own sum, agreed within 3% in two cells.", "cautions": ["Some of these results are doubtful; see the notes after them."], "at_300_k_w_per_m_k": 0.833, "its_standard_error_over_the_cells": 0.01, "by_cell_at_300_k_w_per_m_k": {"1": 0.856, "2": 0.819, "3": 0.806, "4": 0.789, "5": 0.85, "6": 0.879}, "thermal_diffusivity_at_300_k_mm2_per_s": 0.336, "by_temperature_w_per_m_k": {"100 K": 0.42, "150 K": 0.573, "200 K": 0.689, "250 K": 0.773, "300 K": 0.833, "400 K": 0.908, "500 K": 0.949, "600 K": 0.973}, "notes_on_the_results": {"cautions": ["In cell 5, some interpolated modes away from Γ are imaginary, and are left out."]}}, "minimum_thermal_conductivity": {"method": "Cahill and Pohl's formula, for comparison, with the speeds of sound from Voigt's averages of VASP's r²SCAN+rVV10 elastic constants. For those a learned potential proposed how the ions follow a strain.", "known_error": "For about 75 oxides and nitrides, the value at 300 K was a median 1.0 times the measured one, and 0.7 to 1.6 for eight in ten. Such cells' Young's moduli average about a fifth under the measured ones, so the speeds are probably a tenth low.", "longitudinal_and_transverse_speeds_km_per_s": [4.67, 2.45], "at_300_k_w_per_m_k": 0.88, "at_high_temperature_w_per_m_k": 0.97}, "thermodynamics": {"method": "Our harmonic sums over the same r²SCAN+rVV10 modes of our DFT code, at constant volume.", "known_error": "They weren't checked against measurements. They leave out anharmonicity, expansion, the glass transition and the configurational entropy.", "heat_capacity_j_per_g_k": {"100 K": 0.12, "150 K": 0.176, "200 K": 0.22, "250 K": 0.252, "300 K": 0.276, "400 K": 0.305, "500 K": 0.322, "600 K": 0.332}, "vibrational_entropy_at_300_k_j_per_k_and_mole_of_atoms": 21.1, "zero_point_energy_mev_per_atom": 65.3}, "vibrations": {"method": "Our sums over the same harmonic r²SCAN+rVV10 modes and Allen–Feldman diffusivities of our DFT code, with the cells pooled. A participation ratio is 1 where all atoms share a mode's energy equally.", "known_error": "They weren't checked against measurements. In four cells of various glasses, VASP's wavenumbers agreed within about 5 cm⁻¹ (root mean square). So small a cell describes the lowest band poorly, and overstates a localised mode's participation ratio.", "columns": ["per cent of the modes", "their mean diffusivity in mm²/s", "per cent of the conductivity at 300 K", "their mean participation ratio at Γ", "per cent of the infrared intensity at Γ, by the Born charges of every cell"], "by_wavenumber_per_cm": {"0 to 50": [2.0, 0.766, 5.9, 0.2, 0.1], "50 to 100": [9.2, 0.459, 16.1, 0.24, 0.9], "100 to 150": [10.9, 0.394, 16.1, 0.27, 1.9], "150 to 200": [9.4, 0.33, 11.4, 0.32, 4.0], "200 to 250": [8.2, 0.239, 6.9, 0.35, 5.3], "250 to 300": [6.3, 0.258, 5.5, 0.32, 12.5], "300 to 350": [6.4, 0.3, 6.1, 0.33, 17.6], "350 to 400": [6.9, 0.324, 6.7, 0.33, 16.9], "400 to 450": [7.0, 0.325, 6.3, 0.34, 10.7], "450 to 500": [7.1, 0.311, 5.6, 0.32, 9.6], "500 to 550": [6.4, 0.299, 4.5, 0.29, 6.2], "550 to 600": [5.8, 0.29, 3.6, 0.29, 5.4], "600 to 650": [4.2, 0.268, 2.2, 0.27, 3.6], "650 to 700": [3.2, 0.279, 1.5, 0.25, 1.6], "700 to 750": [3.2, 0.218, 1.1, 0.21, 1.8], "750 to 800": [2.5, 0.147, 0.5, 0.14, 1.1], "800 to 850": [1.2, 0.066, 0.1, 0.06, 0.7], "850 to 900": [0.1, 0.032, 0.0, 0.02, 0.1]}}, "dielectric_response": {"method": "Perturbation theory in r²SCAN+rVV10 by our DFT code, on a shifted 2×2×2 mesh, with the ions' part from the harmonic modes at Γ. One soft mode can dominate that part in a cell, so these are medians over every cell.", "known_error": "These weren't themselves checked against measurements. In 356 oxide cells both constants were a median 2% above those of a method in VASP, whose static constant erred by about 25% against measured oxides. That one was 1.6 to 1.8 times too high for five of nine films with much La or Zr, and only 0.4 to 0.6 of the four highest measured constants, those of Nb₂O₅, SrTa₂O₆, LaLuO₃ and a bismuth borate.", "electronic_dielectric_constant": 4.33, "static_dielectric_constant": 20.7, "mean_born_charges_e": {"Hf": 4.92, "La": 4.31, "O": -2.5}}, "run_times": ["r²SCAN+rVV10 relaxation, perturbation theory with a field and Allen–Feldman sums in our DFT code, 6 runs (97 to 102 atoms): 531 to 993 s each on 16 vCPUs (AMD EPYC)."]}